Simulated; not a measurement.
{"formula": "K4Pa3SnO12", "space_group": "Im-3m", "property": "orbital make-up of the electronic states", "method": {"name": "r²SCAN, with Löwdin's projections of the states", "program": "our DFT code", "known_error": "In our tests on 61 crystals, our DFT code and VASP agreed within 0.05 eV on a centre and 1 point on a share nine times in ten, but another choice of orbitals often changes a share by 10 to 60% of itself, and typically moves a centre by 0.1 eV, or by 0.3 for an early metal's d and 0.7 for a metal's p."}, "notes": ["Our DFT code projects the states on free atoms' orbitals, made orthogonal by Löwdin's method, and our own script averages over energy, so counts and shares are approximate.", "A shell's centre is the mean energy of the middle 80% of its filled states, over all its element's atoms, and its marks are the means around their 10% and 90% points. Its count includes its share of the bonds, so a formally empty shell has one too.", "What a shell has below the lowest energy that is counted, as in the 2s bands of N, O and F, is left out, so its count can be short.", "Energies are from the Fermi level, and states are counted down to −12 eV, or −17 for K 3p and Sn 5s. A shell may have gaps between its marks, so its centre is a mean and needn't be a level. Weight in a distant band can pull a mark far out, and the centre too.", "In reality the 5f states of Pa are much changed by spin–orbit coupling and by correlation, which are left out, so their figures are only a rough guide.", "Densities of states are of both spins, and are converged to about 5%, except beside narrow peaks and in dips. Those at the Fermi level are averaged over about 0.1 eV, so beside a steep edge they take in its tail.", "The empty d shell of K isn't projected on, though those of Ca, Sr and Ba are. So the other atoms' figures take in part of that weight, and can read up to about a fifth higher than they would beside one of those three.", "The rest of the states lies in shells that aren't named, such as most elements' outer s, or in no orbital, as between the atoms. Most metals' empty p shells aren't projected on, so their neighbours' counts and shares take in part of that weight.", "The d shell of Pa is wide enough to take in part of the neighbours' states, so its weight in the filled states and at the Fermi level can be too high.", "These states are calculated without spin–orbit coupling, which would split Sn 5p.", "The remaining notes are on the crystal's structure and ground state.", "Few compounds of Pa have been made, so a missing competing phase is likelier than usual.", "Without a U, r²SCAN can turn an insulating oxide or halide with moments into a metal.", "r²SCAN can give a metal moments that are too large, or that the real one lacks, and can choose the wrong order."], "caution": "The crystal's structure or ground state is in some doubt; see the notes after the results.", "values": {"filled_shells": {"K 3p": {"electrons_per_atom": 6.0, "centre_eV": -11.66, "lower_mark_eV": -11.7, "upper_mark_eV": -11.6}, "Pa 6d": {"electrons_per_atom": 1.7, "centre_eV": -2.74, "lower_mark_eV": -4.4, "upper_mark_eV": -1.5}, "Pa 5f": {"electrons_per_atom": 1.5, "centre_eV": -1.58, "lower_mark_eV": -2.8, "upper_mark_eV": -0.3}, "Sn 5s": {"electrons_per_atom": 0.7, "centre_eV": -5.73, "lower_mark_eV": -11.4, "upper_mark_eV": -4.2}, "Sn 5p": {"electrons_per_atom": 0.9, "centre_eV": -2.95, "lower_mark_eV": -3.8, "upper_mark_eV": -1.6}, "O 2p": {"electrons_per_atom": 4.7, "centre_eV": -1.62, "lower_mark_eV": -3.4, "upper_mark_eV": -0.3}}, "states_at_the_fermi_level_per_eV_per_atom": null, "mean_states_per_eV_per_atom_in_ranges_from_the_fermi_level": {"−1.5 to 0 eV": 1.02, "−0.3 to 0 eV": 1.33, "0 to 0.3 eV": 0.17, "0 to 1.5 eV": 0.035}, "shares_at_the_fermi_level_percent": {"O 2p": 86, "Pa 5f": 6, "Pa 6d": 1, "the rest": 6}, "states_at_the_fermi_level_per_eV_per_atom_of_its_element": null}, "structure": {"cell": {"a": 8.581}, "sites": [["K", "8c", 0.25, 0.25, 0.25], ["Pa", "6b", 0, 0.5, 0.5], ["Sn", "2a", 0, 0, 0], ["O", "12d", 0.25, 0, 0.5], ["O", "12e", 0.2458, 0, 0]], "relaxed_in": "r²SCAN", "starting_structure": "a calculated one from the Alexandria database"}, "ground_state": {"method": "r²SCAN", "program": "our DFT code", "energy_above_hull_meV_per_atom": 66, "magnetic_order": "ferromagnetic", "kind_of_order_is_decided_in_this_method": false}, "notes_on_the_results": {"notes": ["No value is given for the states at the Fermi level, since the states vary too steeply with energy there for an average to describe them.", "Within 1.5 eV of the Fermi level the density of states, per eV and atom and averaged over about 0.1 eV, is highest (1.48) at −0.20 eV. It stays above half of that from −0.88 to −0.03 eV. Within 1.5 eV of the Fermi level it is lowest (0.000) at the upper end of that range.", "The remaining notes are on the crystal's structure and ground state.", "The magnetic order is undecided, since the lowest states are too close to rank with confidence.", "The ground state's Fermi level lies less than 0.1 eV below a gap of about 3.7 eV, with 1 hole between them for every 20 atoms. A functional without exact exchange, or a high symmetry, can spread out a carrier that the real crystal traps.", "The moments vanish in a run with spin–orbit coupling, so the magnetic order that is given may exist only without it.", "The run with spin–orbit coupling was repeated from larger moments and by direct minimisation, which found no state that keeps the moments. No other order of spins was started. The first runs, with the coupling and without it, were on our DFT code, and the repeats on 0.2.0."]}, "run_times": {"this_property": ["Our DFT code, r²SCAN single point with density of states (20 atoms, 6×6×6 k-mesh, 11×11×11 k-mesh for the density of states, spin-polarised): 85 s on 16 vCPUs (Intel Xeon)."]}}